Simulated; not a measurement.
{"formula": "Pd6Zn2As", "space_group": "P4_2/mnm", "property": "plasma frequency and Fermi velocity", "method": {"name": "r²SCAN", "program": "The DFT code and BoltzTraP2 26.3.1", "known_error": "In our tests on 28 metals, its plasma frequencies missed the measured ones by 13% in the median and were mostly too high, most of all in the magnets Fe and FeSn, at 1.7 and 2.6 times the measured."}, "notes": ["BoltzTraP2 interpolated the bands from 3432 irreducible k-points. The sums over the Fermi surface are at 300 K, without spin–orbit coupling. The plasma frequency is Drude's, unscreened. All electrons are taken to have one mean free path λ, which isn't calculated. Correlations that make electrons heavier are left out."], "structure": {"cell": {"a": 7.974, "c": 4.134}, "sites": [["Pd", "4f", 0.3736, 0.3736, 0], ["Pd", "8i", 0.0254, 0.3217, 0], ["Zn", "4g", 0.2951, 0.7049, 0], ["As", "2a", 0, 0, 0]], "relaxed_in": "r²SCAN", "starting_structure": "a calculated one from the Alexandria database"}, "values": {"plasma_frequency_eV": 4.43, "rms_fermi_velocity_1e5_m_per_s": 5.34, "resistivity_times_mean_free_path_1e-16_ohm_m2": 14.9, "lowest_plasma_frequency_eV": 4.29, "highest_plasma_frequency_eV": 4.5, "resistivity_times_mean_free_path_along_best_axis_1e-16_ohm_m2": 14.9, "resistivity_times_mean_free_path_along_worst_axis_1e-16_ohm_m2": 15.0}, "ground_state": {"method": "r²SCAN", "program": "dft", "energy_above_hull_meV_per_atom": 67, "magnetic_order": "none"}, "notes_on_the_results": {"notes": ["The plasma frequency is 4.50 eV in the ab plane and 4.29 along c, with a root mean square of 4.43. On their own k-mesh, these sums have 0.38 states per eV and atom at the Fermi level.", "The resistivity times λ is 14.9 × 10⁻¹⁶ Ω m² in the ab plane and 15.0 along c, with a harmonic mean of 14.9."]}, "run_times": {"this_property": ["r²SCAN single point with band energies, 17 runs (18 atoms, 160 k-points): from 10 s (bands at 42 k-points) to 87 s (bands at 648 k-points) on 16 vCPUs (Intel Xeon), summing to 17 min.", "BoltzTraP2, band interpolation and Boltzmann transport, 5 runs (18 atoms, 10 bands): from 5 s (42 irreducible k-points) to 24 s (1,296 irreducible k-points) on 4 vCPUs (AMD EPYC), summing to 57 s.", "BoltzTraP2, band interpolation and Boltzmann transport (18 atoms, 10 bands, 3,432 irreducible k-points): 81 s on 32 vCPUs (AMD EPYC).", "Together these used 5.2 vCPU-hours."]}}